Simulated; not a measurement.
{"formula": "TiVMn2", "space_group": "P4/mmm", "property": "electric field gradients and quadrupole couplings", "method": {"name": "r²SCAN", "program": "dft", "known_error": "In our tests on 74 crystals, none a known magnet or with a U, 83 quadrupole couplings lay typically 10% from the measured ones, but small ones can be far off, and in four salts with nearly degenerate d orbitals Fe's Mössbauer splittings were mostly 1.6 to 3 times too large."}, "notes": ["The gradients are for atoms at rest. Vzz is the tensor's principal value of largest size. A coupling is the size of eQVzz/h, for the isotope's tabulated quadrupole moment Q (Stone, IAEA, INDC(NDS)-0833, 2021).", "The gradients are those of the magnetic state, whose order, uneven filling of the orbitals or slight distortion can give a site a gradient or an asymmetry that the structure's symmetry forbids. Where it makes a site's atoms differ, the largest is given. An NQR line leaves out the hyperfine field of that order, which would split it.", "The remaining notes are on the crystal's structure and ground state.", "r²SCAN can give a metal moments that are too large, or that the real one lacks, and can choose the wrong order."], "caution": "Some of these results are doubtful; see the notes after them.", "values": {"sites": {"Ti": {"Vzz_1e21_V_per_m2": -0.39, "asymmetry": 0.0, "isotope": "49Ti", "quadrupole_coupling_size_MHz": 2.31, "highest_NQR_line_MHz": 0.495}, "V": {"Vzz_1e21_V_per_m2": 0.53, "asymmetry": 0.0, "Vzz_axis": "along c", "isotope": "51V", "quadrupole_coupling_size_MHz": 0.673, "highest_NQR_line_MHz": 0.144}, "Mn": {"Vzz_1e21_V_per_m2": 0.32, "asymmetry": 0.77, "isotope": "55Mn", "quadrupole_coupling_size_MHz": 2.55, "highest_NQR_line_MHz": 0.702}}}, "structure": {"cell": {"a": 4.218, "c": 2.984}, "sites": [["Ti", "1a", 0, 0, 0], ["V", "1c", 0.5, 0.5, 0], ["Mn", "2e", 0, 0.5, 0.5]], "relaxed_in": "r²SCAN", "starting_structure": "a calculated one from the Open Quantum Materials Database"}, "ground_state": {"method": "r²SCAN", "program": "dft", "energy_above_hull_meV_per_atom": 23, "magnetic_order": "ferrimagnetic"}, "notes_on_the_results": {"notes": ["By Löwdin's projections, V's d orbitals hold 3.91 electrons, and dxy + dx²−y² − (dxz + dyz)/2 − dz² is +0.01, with z along the axis of Vzz. These counts move charge from anions to cations, so they compare only between sites with like neighbours, and to about 0.03 electron. A positive imbalance makes Vzz more positive, but uneven p orbitals, which aren't counted, often outweigh it.", "At Ti and Mn, a coarser mesh of k-points may change the gradient by up to a quarter, or by 0.04 × 10²¹ V/m² where it is small.", "The remaining notes are on the crystal's structure and ground state.", "Another structure of this formula, one from OQMD in space group P4/mmm too but with its atoms arranged differently, lies 17 meV per atom below the crystal."]}, "run_times": {"this_property": ["r²SCAN single point with electric field gradients, 2 runs (4 atoms, spin-polarised): 32 s (7,200 k-points) and 51 s (18,772 k-points) on 16 vCPUs (AMD EPYC).", "r²SCAN single point (4 atoms, 3,872 k-points, spin-polarised): 63 s on 4 vCPUs (AMD EPYC).", "Together these used 26 vCPU-minutes."]}}